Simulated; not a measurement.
{"formula": "NbMoCo", "space_group": "Fddd", "property": "relaxed structure and formation energy", "method": {"name": "r²SCAN", "program": "dft", "known_error": "On alloys and other crystals with few anions or none in our tests, it missed measured formation enthalpies by 0.05 eV per atom and volumes by 1.5% on average. Its competing phases and elements may have used any of our builds. Put on one zero, their energies agreed within 0.13 meV per atom in nine of ten, but about one magnetic run in fifty ended in another state."}, "notes": ["A learned potential took the relaxation's first steps, and DFT finished it. No distortion of lower symmetry was looked for, except any that an order of spins or orbitals brings, so the crystal may be unstable against one.", "The hull is built from a list of measured and predicted phases of these elements, in the same method. Most of those were relaxed by a learned potential and then loosely by DFT, which in a few left the potential's cell as it was.", "In our tests the cohesive energies of 22 transition metals missed by 0.4 eV per atom on average, and a compound carries its elements' errors in proportion.", "The states at the Fermi level are averaged over about 0.1 eV.", "The formation energy is relative to bcc Nb, bcc Mo and ferromagnetic fcc Co (lower in r²SCAN than its usual form).", "Our list of phases has no other structure of this formula, so none was compared.", "r²SCAN puts the magnetic metals Cr, Fe and Co too low in energy beside many of their compounds, so one that has been made can seem unstable, most of all where that element is among its competing phases. In our tests, the formation energies of CoSb, Co₂P, Zr₂Co, HfCo₂, FeGe, FeSi and Cr₃Si lay about 0.1 to 0.2 eV per atom above measured ones, but those of Pt's alloys with Cr or Fe (CrPt₃, FePt, FePt₃ and Fe₃Pt) lay about as far below."], "structure": {"origin_choice": 2, "cell": {"a": 4.866, "b": 8.4, "c": 17.154}, "sites": [["Nb", "16g", 0.125, 0.125, 0.0451], ["Mo", "16f", 0.125, 0.4527, 0.125], ["Co", "16g", 0.125, 0.125, 0.5017]], "relaxed_in": "r²SCAN", "before_relaxation": {"source": "a calculated one from the Alexandria database", "space_group": "Fddd", "origin_choice": 2, "cell": {"a": 4.913, "b": 8.436, "c": 17.255}, "sites": [["Nb", "16g", 0.125, 0.125, 0.0454], ["Mo", "16f", 0.125, 0.4527, 0.125], ["Co", "16g", 0.125, 0.125, 0.5018]]}}, "values": {"formation_energy_eV_per_atom": 0.032, "energy_above_hull_meV_per_atom": 132, "cohesive_energy_eV_per_atom": 5.56, "band_gap_eV": 0.0, "states_at_fermi_level_per_eV_per_atom": 1.11, "unenhanced_sommerfeld_coefficient_mJ_per_K2_per_mol_of_atoms": 2.61, "density_g_per_cm3": 9.39, "volume_Å3_per_atom": 14.61, "magnetic_order": "none", "dimensions_of_bonding": 3, "is_polar": false, "nearest_neighbours_Å": {"Co–Co": 2.43, "Nb–Co": 2.54, "Mo–Co": 2.56}, "neighbours": {"Nb": "4 Co (2 at 2.54 and 2 at 2.56 Å), 3 Nb (1 at 2.74 and 2 at 2.88 Å) and 8 Mo (2 at 3.07, 4 at 3.15 and 2 at 3.23 Å)", "Mo": "4 Co (2 at 2.56 and 2 at 2.57 Å), 3 Mo (2 at 2.76 and 1 at 2.89 Å) and 8 Nb (2 at 3.07, 4 at 3.15 and 2 at 3.23 Å)", "Co": "2 Co at 2.43 Å, 4 Nb (2 at 2.54 and 2 at 2.56 Å) and 4 Mo (2 at 2.56 and 2 at 2.57 Å)"}, "lowest_mixture_of_other_formulas": [{"formula": "Nb2Mo3", "space_group": "I4/mmm", "share_of_atoms": 0.556, "formation_energy_eV_per_atom": -0.128, "structure_is_by_analogy": true}, {"formula": "NbCo", "space_group": "Pm-3m", "share_of_atoms": 0.222, "formation_energy_eV_per_atom": -0.127, "structure_is_from": "the Materials Project"}, {"formula": "Co", "share_of_atoms": 0.222}], "energy_above_that_mixture_meV_per_atom": 132}, "notes_on_the_results": {"notes": ["No lower state came from starting with parallel or opposed spins."]}, "run_times": {"relaxation_and_ground_state": ["The learned potential PET-OMat, first guess at the structure, which DFT may not use (12 atoms): 11 s on 4 vCPUs (Intel Xeon).", "r²SCAN single point, 10 runs (12 atoms): from 17 s (240 k-points, light settings) to 76 s (196 k-points, spin-polarised, light settings) on 4 vCPUs (Intel Xeon), summing to 7.0 min.", "r²SCAN single point, 3 runs (spin-polarised, light settings): from 21 s (12 atoms, 196 k-points) to 75 s (24 atoms, 120 k-points) on 16 vCPUs (Intel Xeon), summing to 2.2 min.", "r²SCAN relaxation (12 atoms, 256 k-points, 5 steps): 18 s on 16 vCPUs (Intel Xeon).", "r²SCAN single point with band energies (12 atoms, 256 k-points, bands at 215 k-points): 25 s on 16 vCPUs (Intel Xeon).", "Together these used 76 vCPU-minutes."]}}